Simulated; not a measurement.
{"formula": "Cs2ReCl4F2", "space_group": "C2/m", "property": "refractive index and optical absorption", "method": {"name": "r²SCAN+rVV10 by independent particles, moved to HSE06's gap, without excitons, local fields, phonons or spin–orbit coupling", "program": "dft", "known_error": "We have no test on magnets, and in our tests on 54 other crystals with direct gaps over 1.2 eV, it missed the refractive index measured below the gap by 3% on average."}, "notes": ["In a magnet one shift for all transitions is crude, and those within an ion's own shell, which colour many such crystals, are missing. If p, d or f levels of Re form a band edge, spin–orbit coupling mixes them, which can brighten a weak or forbidden transition, though not one that parity forbids, and can shrink the spread between polarisations.", "Spin–orbit coupling, which is left out, may change the gap and this spectrum.", "The onsets share the error of HSE06's gap. In our one test on a magnet of a 4d or 5d metal HSE06's gap was about 2 eV wider than the measured one, and in 44 magnetic insulators of 3d metals it missed by 0.7 eV on average.", "The remaining notes are on the crystal's structure and ground state.", "Without a U, the gap in r²SCAN+rVV10 of a compound with moments on an open d shell can be several times too narrow.", "With spin–orbit coupling a gap in r²SCAN+rVV10 is usually too narrow, so it needn't be nearer the real one than the gap without.", "The magnetic orders were compared without spin–orbit coupling, which is strong on Re, and can change which is lowest.", "r²SCAN+rVV10 can choose the wrong magnetic order, or give one to a crystal that really has none."], "values": {"refractive_index_at_long_wavelengths": 1.75, "electronic_permittivity": 3.08, "refractive_index_at_589_nm": 1.79, "refractive_index_at_589_nm_by_polarisation": {"at 50° from a": 1.68, "at 40° from c": 1.84, "at 9° from b": 1.84}, "birefringence_at_long_wavelengths": 0.142, "birefringence_at_589_nm": 0.164, "abbe_number": 29, "onset_of_direct_absorption_at_1_per_μm_eV": 3.09, "onset_above_band_gap_eV": 0.09, "onset_of_direct_absorption_at_10_per_μm_eV": 3.5, "direct_absorption_at_589_nm_per_μm": 0, "efficiency_of_an_ideal_solar_cell_0.5_μm_thick_by_direct_absorption_percent": 1.7}, "structure": {"cell": {"a": 11.76, "b": 6.96, "c": 5.817, "beta": 100.93}, "sites": [["Cs", "4i", 0.3287, 0, 0.6682], ["Re", "2a", 0, 0, 0], ["Cl", "8j", 0.0899, 0.2405, 0.8095], ["F", "4i", 0.1347, 0, 0.2562]], "relaxed_in": "r²SCAN+rVV10", "starting_structure": "a calculated one, made by putting other elements into a structure from the Materials Project or the Crystallography Open Database and relaxing it with the learned potential PET-OMat"}, "ground_state": {"method": "r²SCAN+rVV10", "program": "dft", "energy_above_hull_meV_per_atom": 42, "magnetic_order": "antiferromagnetic"}, "notes_on_the_results": {"notes": ["Every transition is moved up by 1.23 eV, which makes the least direct gap 3.00 eV, as in HSE06. That is also its band gap.", "The transition across r²SCAN+rVV10's least direct gap is forbidden or nearly so: its Kane energy 2|p|²/m is under 0.01 eV. The first transition at that point whose mean Kane energy is 1 eV or more lies 2.42 eV higher.", "Some polarisation reaches 1 per μm at 3.05 eV, and each has done so by 4.37 eV. But they don't all reach it at once until 5.66 eV.", "Up to 10 eV, the mean ε₂, smoothed by 0.1 eV, has 8 peaks, of which the lowest in energy and the most prominent are 0.36 at 3.5 eV, 1.7 at 5.3 eV, 3.1 at 7.8 eV and 2.4 at 8.3 eV.", "Sunlight (AM1.5G) offers 1.9 mA/cm² above the band gap of 3.00 eV, of which a film 500 nm thick on a mirror, with no reflection at its front, absorbs 0.7. With only the radiative loss of a perfect absorber with that gap, a film's efficiency would be 1.7%."]}, "run_times": {"this_property": ["HSE06 single point with band energies (18 atoms, 18 k-points, bands at 6 k-points, spin-polarised): 39 s on 16 vCPUs (Intel Xeon).", "r²SCAN+rVV10 single point with independent-particle optics (18 atoms, 96 k-points, 170 bands, k·p interpolation between the k-points, spin-polarised): 98 s on 16 vCPUs (Intel Xeon).", "r²SCAN+rVV10 single point with independent-particle optics (18 atoms, 96 k-points, 1 k-point for the optics, 42 empty bands, spin-polarised): 2.6 min on 16 vCPUs (Intel Xeon).", "Together these used 79 vCPU-minutes."]}}